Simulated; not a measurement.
{"formula": "Bi3(TeO6)(BO3)", "space_group": "P6_3", "property": "relaxed structure and ground state", "method": {"name": "revPBE", "program": "dft", "in_general": "The crystal is relaxed with density functional theory in a plane-wave PAW code, using revPBE, a GGA functional, with spin. DFT starts from a learned potential's guess (PET-MAD or PET-OMat) where that lies near the starting structure, and from the starting structure too where the guess goes far. A few collinear magnetic orders are tried wherever a moment survives, and the relaxation keeps the starting symmetry unless such an order lowers it. All this is at 0 K, for perfectly ordered crystals, without zero-point energy, spin–orbit coupling, a Hubbard U or long-range dispersion forces.", "caveats": ["Spin–orbit coupling, which is left out, may narrow this gap. In our tests on 266 insulators with bismuth, pooled over methods from PBE and r²SCAN to hybrids and G₀W₀, it took 0.45 eV off the gap in the median, and up to 1.7."]}, "values": {"volume_Å3_per_atom": 15.17, "density_g_per_cm3": 7.11, "formation_energy_eV_per_atom": -1.293, "band_gap_eV": 2.74, "least_direct_gap_eV": 2.85, "magnetic_order": "none"}, "structure": {"cell": {"a": 9.064, "c": 5.969}, "sites": [["Bi", "6c", 0.0383, 0.3416, 0], ["B", "2a", 0, 0, 0.185], ["Te", "2b", "1/3", "2/3", 0.5198], ["O", "6c", 0.0832, 0.1772, 0.6823], ["O", "6c", 0.1276, 0.5855, 0.7082], ["O", "6c", 0.2167, 0.7551, 0.331]], "relaxed_in": "revPBE", "starting_structure": "a measured one from the Crystallography Open Database", "before_relaxation": {"space_group": "P6_3", "cell": {"a": 8.751, "c": 5.898}, "sites": [["Bi", "6c", 0.0479, 0.3462, 0], ["B", "2a", 0, 0, 0.1819], ["Te", "2b", "1/3", "2/3", 0.5256], ["O", "6c", 0.0804, 0.1813, 0.6736], ["O", "6c", 0.126, 0.5853, 0.7111], ["O", "6c", 0.2135, 0.7536, 0.339]]}}, "measured": ["Measured at an unlisted temperature: a = 8.751 Å and c = 5.898 Å (Xia et al., Journal of the American Chemical Society, 2016; COD 4125285). The relaxed volume is 8.6% larger. In the measured cell, the relaxed fractional coordinates put every atom within 0.08 Å of its measured place."], "notes_on_the_results": {"notes": ["Relaxed Bi₃(TeO₆)(BO₃): space group P6_3, 28 atoms in the primitive cell, 15.17 Å³ per atom, 7.11 g/cm³", "Neighbours: Bi has 6 O at 2.26 to 2.60 Å. B has 3 O at 1.39 Å. Te has 6 O (3 at 1.97 and 3 at 1.98 Å) [TeO₆ octahedron, angles 83 to 96°]. O1 has 1 B at 1.39 Å and 2 Bi at 2.30 and 2.57 Å. O2 has 1 Te at 1.98 Å and 2 Bi at 2.29 and 2.60 Å. O3 has 1 Te at 1.97 Å and 2 Bi at 2.26 and 2.56 Å.", "Formation energy: −1.293 eV per atom, from rhombohedral Bi (space group R-3m), α-rhombohedral B (space group R-3m), trigonal Te (space group P3_121) and O₂ molecules.", "Magnetism: no moments survive from a start with parallel spins.", "Band gap (revPBE): 2.74 eV, indirect, from a point near k = (0, 0, 0.18) to a point near k = (0, 0, 0.36). At their nearest, the two edges' k-points lie 0.19 Å⁻¹ apart. The least direct gap is 2.85 eV, at a point near k = (0, 0, 0.29). Spin–orbit coupling, which is left out, may narrow this gap. In our tests on 266 insulators with bismuth, pooled over methods from PBE and r²SCAN to hybrids and G₀W₀, it took 0.45 eV off the gap in the median, and up to 1.7. Here k is in the reciprocal axes of the conventional cell."]}, "run_times": {"this_calculation": ["revPBE single point, 2 runs (28 atoms): 20 s (112 k-points) and 67 s (36 k-points, spin-polarised) on 4 vCPUs.", "revPBE relaxation (28 atoms, 36 k-points, 9 steps): 33 s on 4 vCPUs (AMD EPYC).", "revPBE single point with band energies, 2 runs (28 atoms, 36 k-points): 14 s (bands at 54 k-points) and 17 s (bands at 38 k-points) on 16 vCPUs.", "Together these used 16 vCPU-minutes."]}}